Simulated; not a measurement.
{"formula": "LaCo6Si6", "space_group": "P6/mmm", "property": "plasma frequency and Fermi velocity", "method": {"name": "r²SCAN", "program": "The DFT code and BoltzTraP2 26.3.1", "known_error": "In our tests on 28 metals, its plasma frequencies missed the measured ones by 13% in the median and were mostly too high, most of all in the magnets Fe and FeSn, at 1.7 and 2.6 times the measured."}, "notes": ["BoltzTraP2 interpolated the bands from 4698 irreducible k-points. The sums over the Fermi surface are at 300 K, without spin–orbit coupling. The plasma frequency is Drude's, unscreened. All electrons are taken to have one mean free path λ, which isn't calculated. Correlations that make electrons heavier are left out.", "The remaining notes are on the crystal's structure and ground state.", "r²SCAN puts the magnetic metals Cr, Fe and Co too low in energy beside many of their compounds, so one that has been made can seem unstable, most of all where that element is among its competing phases."], "values": {"plasma_frequency_eV": 3.55, "rms_fermi_velocity_1e5_m_per_s": 4.38, "resistivity_times_mean_free_path_1e-16_ohm_m2": 18.1, "lowest_plasma_frequency_eV": 1.86, "highest_plasma_frequency_eV": 5.57, "resistivity_times_mean_free_path_along_best_axis_1e-16_ohm_m2": 7.62, "resistivity_times_mean_free_path_along_worst_axis_1e-16_ohm_m2": 57.7}, "structure": {"cell": {"a": 4.97, "c": 7.651}, "sites": [["La", "1a", 0, 0, 0], ["Co", "6i", 0.5, 0, 0.2567], ["Si", "2c", "1/3", "2/3", 0], ["Si", "2d", "1/3", "2/3", 0.5], ["Si", "2e", 0, 0, 0.3524]], "relaxed_in": "r²SCAN", "starting_structure": "a guess, made by putting other elements into a known structure and scaling its cell"}, "ground_state": {"method": "r²SCAN", "program": "dft", "energy_above_hull_meV_per_atom": 259, "magnetic_order": "none"}, "notes_on_the_results": {"notes": ["The plasma frequency is 1.86 eV in the ab plane and 5.57 along c, with a root mean square of 3.55. On their own k-mesh, these sums have 0.32 states per eV and atom at the Fermi level.", "The resistivity times λ is 57.7 × 10⁻¹⁶ Ω m² in the ab plane and 7.62 along c, with a harmonic mean of 18.1."]}, "run_times": {"this_property": ["r²SCAN single point with band energies (13 atoms, 320 k-points, bands at 56 k-points): 12 s on 4 vCPUs (AMD EPYC).", "r²SCAN single point with band energies, 15 runs (13 atoms, 320 k-points): from 11 s (bands at 280 k-points) to 37 s (bands at 320 k-points) on 16 vCPUs, summing to 5.5 min.", "BoltzTraP2, band interpolation and Boltzmann transport, 5 runs (13 atoms): from 5 s (8 bands, 56 irreducible k-points) to 41 s (8 bands, 1,729 irreducible k-points) on 4 vCPUs (AMD EPYC), summing to 69 s.", "BoltzTraP2, band interpolation and Boltzmann transport (13 atoms, 8 bands, 4,698 irreducible k-points): 2.2 min on 32 vCPUs (Intel Xeon).", "Together these used 2.7 vCPU-hours."]}}